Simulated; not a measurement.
{"material": "amorphous Ge₃₁As₁₄Se₅₅", "nominal_atomic_percent": {"As": 14.0, "Ge": 31.0, "Se": 55.0}, "how_its_cells_were_made": "A learned potential (a NEP) cooled 6 melts of about 100 atoms (starting temperature 1200 K) at 0.7 K/ps, under 0.3 GPa, and another, PET-MAD, annealed them. VASP, in r²SCAN+rVV10 without spin, then relaxed each glass's atoms and volume at 0 K. The melts were cooled under a load, which was chosen to bring six trial glasses near their measured densities. So fast a quench leaves more disorder than a real glass has, and the composition may really crystallise or unmix.", "cell": "Number 2 of 6. One cell's values scatter about the glass's.", "atoms_in_the_cell": {"As": 14, "Ge": 31, "Se": 55}, "structure": {"method": "A learned potential's quench, last relaxed in r²SCAN+rVV10 by our DFT code.", "cubic_cell_side_angstrom": 14.191, "positions_angstrom": {"As": [[7.81, 13.19, 12.67], [10.19, 14.11, 12.82], [1.41, 0.71, 6.51], [12.13, 8.89, 9.5], [3.01, 12.24, 12.09], [0.62, 1.96, 3.09], [9.28, 6.58, 4.82], [2.54, 2.14, 4.73], [1.13, 3.64, 1.28], [10.86, 7.38, 7.95], [4.33, 13.93, 3.82], [7.74, 3.7, 10.08], [6.53, 3.28, 2.05], [3.89, 4.99, 3.38]], "Ge": [[13.41, 7.92, 1.93], [11.5, 2.86, 8.07], [10.78, 3.3, 3.14], [5.74, 5.09, 12.55], [13.65, 9.87, 3.49], [4.32, 7.89, 11.18], [6.22, 8.73, 5.76], [12.01, 0.82, 5.29], [5.28, 0.08, 1.63], [7.78, 12.6, 10.27], [6.65, 11.06, 2.23], [7.18, 5.27, 4.84], [1.82, 0.36, 1.69], [0.53, 8.82, 14.15], [3.03, 7.3, 13.17], [1.55, 7.61, 4.94], [8.75, 11.08, 13.52], [12.37, 10.94, 0.54], [11.85, 4.26, 13.85], [8.17, 4.88, 1.07], [10.53, 5.26, 10.71], [5.82, 12.21, 5.07], [8.57, 1.03, 7.33], [3.04, 0.92, 10.62], [5.85, 11.89, 8.87], [10.0, 11.54, 10.3], [4.93, 13.97, 7.74], [12.66, 8.21, 6.46], [0.67, 2.2, 13.41], [3.75, 5.21, 5.83], [4.33, 10.85, 10.53]], "Se": [[7.89, 12.41, 3.65], [12.68, 3.01, 5.84], [11.34, 8.93, 1.15], [7.98, 0.71, 9.63], [5.9, 4.73, 6.77], [5.97, 9.51, 11.69], [11.36, 6.29, 12.7], [2.89, 9.27, 0.27], [2.59, 12.63, 2.82], [1.85, 3.93, 6.31], [14.14, 8.9, 8.2], [9.19, 3.31, 7.18], [0.77, 6.91, 12.67], [9.91, 3.0, 10.94], [13.46, 11.99, 2.38], [12.08, 5.39, 8.8], [7.32, 1.21, 1.13], [10.52, 13.91, 6.9], [13.77, 10.66, 12.85], [9.53, 6.38, 2.37], [7.97, 3.13, 4.0], [2.05, 2.86, 11.53], [8.57, 8.82, 4.95], [5.89, 6.35, 3.16], [1.48, 9.94, 4.79], [2.18, 6.54, 2.88], [5.4, 12.16, 0.49], [5.1, 10.01, 3.73], [1.65, 13.21, 10.31], [11.51, 13.21, 11.09], [2.94, 9.09, 9.69], [3.93, 5.25, 14.07], [11.03, 10.72, 8.36], [6.47, 2.93, 12.13], [3.65, 1.55, 0.68], [11.86, 9.96, 5.09], [0.47, 14.09, 13.95], [9.85, 9.76, 11.9], [7.86, 9.53, 0.88], [8.41, 6.08, 10.06], [10.43, 12.46, 0.52], [13.66, 6.48, 5.22], [7.15, 10.53, 7.42], [13.11, 4.59, 1.63], [10.99, 0.83, 3.17], [4.68, 14.01, 11.91], [3.15, 7.34, 6.63], [4.13, 1.81, 8.72], [6.5, 0.77, 6.12], [7.6, 6.32, 13.46], [5.08, 5.82, 10.36], [12.77, 2.74, 12.35], [13.93, 13.54, 5.36], [2.99, 13.03, 6.62], [9.9, 3.15, 0.58]]}}, "density": {"method": "The volume that VASP's r²SCAN+rVV10 gave after the learned potential's quench.", "known_error": "It was about 4% under the measured density in 32 chalcogenide glasses and films.", "g_per_cm3": 4.44}, "thermal_conductivity": {"method": "Calculated by the harmonic theory of Allen and Feldman, in r²SCAN+rVV10 without spin, by our plane-wave PAW DFT code. That relaxed the cell's atoms again at its volume, to 0.003 eV/Å, and found its force constants by perturbation theory, at 300 eV and Γ. They were interpolated to 4×4×4 wavevectors, with the long-ranged forces of the Born charges. A mode's diffusivity sums its couplings to the others by the heat flux, and we gave that sum's delta function a Gaussian's standard deviation of 0.42 meV, which is four spacings of the lower half of the modes. The modes have Bose–Einstein statistics, and the structure is frozen at every temperature. Anharmonicity, the long free paths of sound waves, any electrons' heat and a film's interfaces are left out.", "known_error": "It usually reads low, and it failed its check on changes. For about 35 chalcogenide glasses and films at room temperature, it gave a median of about 0.75 of the measured value, and 0.6 to 1.15 for eight in ten. Most bulk selenides read about 0.7, as did Ge₂Sb₂Te₅, the best-measured film, while one laboratory's films and two Te-rich glasses mostly read high. It followed the changes among bulk Ge–Ga–Se glasses, but among like tellurides it did worse than assuming none. Other temperatures are unchecked, and many such glasses soften or crystallise below 600 K.", "at_300_k_w_per_m_k": 0.161, "along_x_y_and_z_at_300_k_w_per_m_k": [0.184, 0.133, 0.166], "by_temperature_w_per_m_k": {"100 K": 0.143, "150 K": 0.153, "200 K": 0.157, "250 K": 0.16, "300 K": 0.161, "400 K": 0.163, "500 K": 0.163, "600 K": 0.164}}, "dielectric_response": {"method": "Perturbation theory in r²SCAN+rVV10 by our DFT code, on one shifted k-point, with the ions' part from the harmonic modes at Γ. One soft mode can dominate that part in a cell.", "known_error": "These weren't checked against measurements, and defect levels in a quenched cell's gap can inflate them. In 99 chalcogenide cells the electronic constant was a median 6% above that of a method in VASP, and the static one 9%. In this cell, the program warned that the k-points may be too few for this response.", "electronic_dielectric_constant": 7.94, "static_dielectric_constant": 11.4, "mean_born_charges_e": {"As": 0.81, "Ge": 2.18, "Se": -1.44}}, "run_times": ["r²SCAN+rVV10 relaxation, perturbation theory with a field and Allen–Feldman sums in our DFT code (100 atoms): 951 s on 16 vCPUs (AMD EPYC)."]}